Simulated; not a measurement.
{"formula": "TaNbFe", "space_group": "I4mm", "property": "magnetic ground state among collinear orders", "method": {"name": "r²SCAN", "program": "dft", "known_error": "On metals of V to Ni other than oxides and halides in our tests, it told rightly whether a magnet has a net moment or is an antiferromagnet in 82 of 96, made strong magnets' net moments 14% too large on average, and gave moments to 13 of 22 that have no magnetic order. Its competing phases and elements may have used any of our builds. Put on one zero, their energies agreed within 0.13 meV per atom in nine of ten, but about one magnetic run in fifty ended in another state."}, "notes": ["The moments are spins alone, and a site's is that within a sphere whose radius is about 0.4 of its atom's shortest bond.", "The values with spin–orbit coupling rest on a further run, with no atom moved and the spins started along c. All the others leave it out.", "The polarisation is averaged over about 0.1 eV.", "Moments that are too large can reverse the polarisation's sign, as they do in iron.", "r²SCAN puts the magnetic metals Cr, Fe and Co too low in energy beside many of their compounds, so one that has been made can seem unstable, most of all where that element is among its competing phases.", "In our tests r²SCAN made most magnetic metals' net moments too large, a few by over half. A weak moment can be several times too large, and even a large one may not be real."], "caution": "Some of these results are doubtful; see the notes after them.", "structure": {"cell": {"a": 3.112, "c": 9.842}, "sites": [["Ta", "2a", 0, 0, 0], ["Nb", "2a", 0, 0, 0.3115], ["Fe", "2a", 0, 0, 0.6536]], "relaxed_in": "r²SCAN", "starting_structure": "a calculated one from the Alexandria database"}, "values": {"magnetic_order": "ferromagnetic", "kind_of_order_is_decided_in_this_method": true, "net_moment_μB_per_formula_unit": 0.82, "magnetisation_T": 0.2, "site_moments_μB": {"Ta": -0.29, "Nb": -0.35, "Fe": 1.94}, "spin_polarisation_at_fermi_level_percent": 3, "with_spin_orbit": {"sizes_of_spin_moments_μB": {"Ta": 0.28, "Nb": 0.35, "Fe": 1.94}, "net_spin_moment_μB_per_formula_unit": 0.82}, "without_it_on_the_same_k_points": {"sizes_of_spin_moments_μB": {"Ta": 0.29, "Nb": 0.35, "Fe": 1.94}, "net_spin_moment_μB_per_formula_unit": 0.8}, "list_of_orders": [{"order": "parallel spins", "energy_meV_per_magnetic_atom": 0}, {"order": "spins opposed in none of the Fe–Fe pairs at 3.11 Å and half at 5.39 Å", "energy_meV_per_magnetic_atom": 39}, {"order": "spins opposed in none of the Fe–Fe pairs at 3.11 Å and all at 5.39 Å", "energy_meV_per_magnetic_atom": 62}, {"order": "spins opposed in half of the Fe–Fe pairs at 3.11 Å and half at 5.39 Å", "energy_meV_per_magnetic_atom": 94}, {"order": "spins opposed in all of the Fe–Fe pairs at 3.11 Å and half at 5.39 Å", "energy_meV_per_magnetic_atom": 142}]}, "ground_state": {"method": "r²SCAN", "program": "dft", "energy_above_hull_meV_per_atom": 75}, "notes_on_the_results": {"notes": ["By their coarse meshes of k-points, the list's energies can be several meV off.", "The opposed moments on Ta and Nb are too small to count in the order's name, and over 0.5 μB they would make it ferrimagnetic.", "This is the lowest state found from 13 collinear starts. The list's distances and energies, per Fe, are from rougher runs with fewer k-points, on the structure relaxed from parallel spins. With the two compared states relaxed and with the full k-points, the best other state of short period (spins opposed in none of the pairs at 3.11 Å and all at 5.39 Å) lies 61 meV per Fe higher. An order that turns over less often, as with two layers up and two down, or unevenly, as with one spin in four, lies closer to parallel spins, at +39 meV per Fe in the rougher runs, but isn't counted as the best other state. The list leaves out further states, from +130 up."]}}